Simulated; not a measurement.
{"series": "The Rh vacancy on RhSi (B20)", "what_changes": "the face", "about": "These values are gathered from the members' own records, and the series may have further members that aren't given here. A pair of members is compared in the methods that have both. The methods disagree on it if two put it in opposite orders, each by more than any stated margin, and it's otherwise too close to tell if one is within that margin. Signs are counted likewise. A percentage is null where the mean size is within the margin. Agreement between methods doesn't show that they're right.", "quantities": [{"quantity": "its migration barrier in the easiest direction, in eV", "methods_and_checks": ["Plane-wave DFT, on the structures of each member's meta-GGA, which began from a learned potential's search. PBEsol and RPBE are single points. A migration barrier is the highest saddle of the lowest route found on which the defect advances without end, over the lowest form that has the same atoms, which needn't lie on that route. The faces are bare and relaxed, and are ideal cuts unless a note says otherwise. A plane's energy here is the mean of an ideal cut's two sides, so a single face of another plane can be lower. This method missed its lab check. The main method differed from 11 measured barriers of a metal's own adatom, on faces of Al, Cu, Ir, Rh and W, by 22% on average (9 too high), and gave no value for 1 more. Our limit for passing is 20%. Vacancies, formation energies and compounds' faces are unchecked."], "members": [{"member": "(100)", "note": "Its cell has 80 sites.", "r²SCAN": 2.12, "PBEsol": 2.3, "RPBE": 1.93}, {"member": "(110)", "note": "Its cell has 92 sites.", "r²SCAN": 2.19, "PBEsol": 2.39, "RPBE": 1.95}, {"member": "(111)", "note": "Its cell has 90 sites. The potential's search left paths untried or unsettled that might be lower. In r²SCAN the Rh adatom on (111) forms for under 0.15 eV, so in equilibrium this face wouldn't stay as it was cut.", "r²SCAN": 2.08, "PBEsol": 2.33, "RPBE": 1.86}], "agreement": {"margin": 0.05, "all methods": {"on_each_member's_sign": {"agree": 3, "disagree": 0}, "on_each_pair's_order": {"agree": 1, "disagree": 0, "too_close_to_tell": 2}}, "PBEsol against r²SCAN": {"on_each_member's_sign": {"agree": 3, "disagree": 0}, "on_each_pair's_order": {"agree": 2, "disagree": 0, "too_close_to_tell": 1}, "mean_difference": 0.21, "mean_absolute_difference_as_percent_of_the_mean_size": 9.9, "mean_absolute_difference_in_changes_between_members_as_percent_of_their_mean_size": 63.6}, "RPBE against r²SCAN": {"on_each_member's_sign": {"agree": 3, "disagree": 0}, "on_each_pair's_order": {"agree": 1, "disagree": 0, "too_close_to_tell": 2}, "mean_difference": -0.217, "mean_absolute_difference_as_percent_of_the_mean_size": 10.2, "mean_absolute_difference_in_changes_between_members_as_percent_of_their_mean_size": 45.5}}}, {"quantity": "its activation energy in the easiest direction, with its effective formation from the bulk at the exact composition, in eV", "methods_and_checks": ["Plane-wave DFT, on the structures of each member's meta-GGA, which began from a learned potential's search. PBEsol and RPBE are single points. A migration barrier is the highest saddle of the lowest route found on which the defect advances without end, over the lowest form that has the same atoms, which needn't lie on that route. The faces are bare and relaxed, and are ideal cuts unless a note says otherwise. A plane's energy here is the mean of an ideal cut's two sides, so a single face of another plane can be lower. This method missed its lab check. The main method differed from 11 measured barriers of a metal's own adatom, on faces of Al, Cu, Ir, Rh and W, by 22% on average (9 too high), and gave no value for 1 more. Our limit for passing is 20%. Vacancies, formation energies and compounds' faces are unchecked."], "members": [{"member": "(100)", "note": "Its cell has 80 sites.", "r²SCAN": 3.22, "PBEsol": 3.41, "RPBE": 2.94}, {"member": "(110)", "note": "Its cell has 92 sites.", "r²SCAN": 2.9, "PBEsol": 3.19, "RPBE": 2.6}, {"member": "(111)", "note": "Its cell has 90 sites. The potential's search left paths untried or unsettled that might be lower. In r²SCAN the Rh adatom on (111) forms for under 0.15 eV, so in equilibrium this face wouldn't stay as it was cut.", "r²SCAN": 3.81, "PBEsol": 4.08, "RPBE": 3.41}], "agreement": {"margin": 0.05, "all methods": {"on_each_member's_sign": {"agree": 3, "disagree": 0}, "on_each_pair's_order": {"agree": 3, "disagree": 0}}, "PBEsol against r²SCAN": {"on_each_member's_sign": {"agree": 3, "disagree": 0}, "on_each_pair's_order": {"agree": 3, "disagree": 0}, "mean_difference": 0.25, "mean_absolute_difference_as_percent_of_the_mean_size": 7.6, "mean_absolute_difference_in_changes_between_members_as_percent_of_their_mean_size": 11.0}, "RPBE against r²SCAN": {"on_each_member's_sign": {"agree": 3, "disagree": 0}, "on_each_pair's_order": {"agree": 3, "disagree": 0}, "mean_difference": -0.327, "mean_absolute_difference_as_percent_of_the_mean_size": 9.9, "mean_absolute_difference_in_changes_between_members_as_percent_of_their_mean_size": 13.2}}}]}